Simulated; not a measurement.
{"formula": "Hf3Ni3PdAs4", "space_group": "Pm", "property": "plasma frequency and Fermi velocity", "method": {"name": "r²SCAN", "program": "The DFT code and BoltzTraP2 26.3.1", "known_error": "In our tests on 28 metals, its plasma frequencies missed the measured ones by 13% in the median and were mostly too high, most of all in the magnets Fe and FeSn, at 1.7 and 2.6 times the measured."}, "notes": ["BoltzTraP2 interpolated the bands from 819 irreducible k-points. The sums over the Fermi surface are at 300 K, without spin–orbit coupling. The plasma frequency is Drude's, unscreened. All electrons are taken to have one mean free path λ, which isn't calculated. Correlations that make electrons heavier are left out."], "caution": "Some of these results are doubtful; see the notes after them.", "structure": {"cell": {"a": 6.403, "b": 3.806, "c": 7.391, "beta": 91.01}, "sites": [["Hf", "1a", 0, 0, 0], ["Hf", "1a", 0.4998, 0, 0.134], ["Hf", "1b", 0.5618, 0.5, 0.5035], ["Ni", "1a", 0.8818, 0, 0.375], ["Ni", "1b", 0.1751, 0.5, 0.2606], ["Ni", "1b", 0.6754, 0.5, 0.8799], ["Pd", "1a", 0.407, 0, 0.7524], ["As", "1a", 0.2567, 0, 0.4352], ["As", "1a", 0.8076, 0, 0.6883], ["As", "1b", 0.2801, 0.5, 0.9458], ["As", "1b", 0.7963, 0.5, 0.196]], "relaxed_in": "r²SCAN", "starting_structure": "a calculated one from the Open Quantum Materials Database"}, "values": {"plasma_frequency_eV": 0.98, "rms_fermi_velocity_1e5_m_per_s": 2.63, "resistivity_times_mean_free_path_1e-16_ohm_m2": 142, "lowest_plasma_frequency_eV": 0.79, "highest_plasma_frequency_eV": 1.14, "resistivity_times_mean_free_path_along_best_axis_1e-16_ohm_m2": 100, "resistivity_times_mean_free_path_along_worst_axis_1e-16_ohm_m2": 227}, "ground_state": {"method": "r²SCAN", "program": "dft", "energy_above_hull_meV_per_atom": 30, "magnetic_order": "none"}, "notes_on_the_results": {"notes": ["The plasma frequency is 1.14 eV along b, 0.99 at 7° from [101] and 0.79 at 2° from [10−1], with a root mean square of 0.98. On their own k-mesh, these sums have 0.087 states per eV and atom at the Fermi level.", "The resistivity times λ is 100 × 10⁻¹⁶ Ω m² along b, 148 at 6° from [101] and 227 at 2° from [10−1], with a harmonic mean of 142.", "In this method it has few carriers, whose number rests on a slight overlap of the bands, so these figures are only rough."]}, "run_times": {"this_property": ["r²SCAN single point with band energies, 5 runs (11 atoms, 240 k-points): from 24 s to 75 s (both of those: bands at 320 k-points) on 16 vCPUs, summing to 3.7 min.", "BoltzTraP2, band interpolation and Boltzmann transport, 3 runs (11 atoms, 4 bands): from 2 s (124 irreducible k-points) to 3 s (819 irreducible k-points) on 4 vCPUs (AMD EPYC), summing to 7 s.", "Together these used 60 vCPU-minutes."]}}